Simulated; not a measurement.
{"material": "amorphous SiO₂/largely crystalline HfO₂ with an oxide layer of 75% Na and 25% Sn", "family": "dipole layers between amorphous silica and largely crystalline hafnia", "design": {"dopant": "Sn", "codopant": "Na", "share": 75}, "added_cations_1e14_per_cm2": {"Na": 5.44, "Sn": 1.81}, "method": "Learned potentials made this structure. NEP89 quenched the two films, and PET-MAD relaxed them, and then, with every mass set to 25 u, melted the middle of the stack at 5000 K, held it at 3200 K for 4.5 ps, cooled it to 1400 K in 9 ps and then to 100 K, and relaxed it. r²SCAN at 500 eV (PAW, Γ point, dipole correction) then relaxed it for up to 12 steps, towards 0.12 eV/Å. Atoms tagged 0 stayed where the potentials put them, and those tagged 2 moved as one body. The undoped stacks' and crystalline oxides' values were calculated beforehand in the DFT code, with the same PAW files. A threshold shift is the vacuum step of a blank, which is the same stack with a layer of HfO₂, less this stack's.", "check_against_measurements": "This method missed its check: for six elements, differences between mean shifts were 0.32 V off, where 0.25 was allowed and predicting no change gives 0.44. That supports a large change's direction, and not its size. The other quantities are unchecked. No measured shift was compared for Na. No measured shift was compared for Sn.", "limits": "There is no silicon channel, gate metal or fixed charge, and the layer was put at the interface by hand. The potentials have no explicit long-range electrostatics. PET-MAD's energies favour large dipoles more than r²SCAN's do, so it probably exaggerates differences between layers. The slab's free faces can set its gap. The melt's height is fixed by an assumed volume for each oxide, which the added thickness mostly repeats.", "note": "This is one small glass. Its step scatters from glass to glass by 0.6 to 1.2 V, depending on the layer, so only the mean of many is a prediction. A state's shares are as the DFT code divides it among the atoms, and another division would give other shares.", "zero_of_the_shifts": "The blank only adds HfO₂ to HfO₂, which should shift nothing, yet its vacuum step lies 0.26 ± 0.05 V from that of the stack with no layer, for an unknown cause. So the zero of these shifts is unsure by about that much, and those from the blank were mostly more negative than the measured ones.", "threshold_shift_of_all_cells_V": {"mean": -1.238, "standard_error": 0.077, "cells": 121, "mean_from_the_stack_with_no_layer": -0.966}, "left_out_of_the_mean_because": "the gap was under 0.2 eV", "r2SCAN": {"vacuum_step_hafnia_less_silica_eV": -1.392, "slab_gap_eV": 0.025, "highest_filled_state_shares": {"Si": 0.0, "O": 0.96, "Hf": 0.04, "Na": 0.0, "Sn": 0.0}, "lowest_empty_state_shares": {"Si": 0.01, "O": 0.95, "Hf": 0.03, "Na": 0.01, "Sn": 0.0}, "threshold_shift_V": -0.54, "largest_force_left_eV_per_angstrom": 0.099, "dopants": {"Na": {"effective_coordination_number": 3.6, "oxygen_bond_angstrom": 2.353, "share_of_its_oxygens_on_Si": 0.6, "share_of_its_oxygens_on_Hf": 0.6}, "Sn": {"effective_coordination_number": 3.42, "oxygen_bond_angstrom": 1.99, "share_of_its_oxygens_on_Si": 1.0, "share_of_its_oxygens_on_Hf": 0.0}}, "Si_O_Si_bridges": 39, "oxygens_on_one_Si": 19, "O_O_bonds": 0}, "structure_from_the_learned_potentials": {"cell_angstrom": [10.5, 10.5, 29.0], "elements": "Si O O O O Si Si O O O Si O Si O O Si Si O Si Si O O O O O O O Si O O Si O O O O O O O Si O Si Si O O Si O Si O O O O Si O O O O Si O O O Si O O Si O O Si O O Si Si Si O Hf Hf O O O O O O O O Hf O Hf O O O O O Hf O Hf O Hf O O O O O Hf Hf O O Hf Hf O O O O O Hf Hf O O O O Hf Hf O O O O Hf Hf O O O O Hf Hf O O Hf Hf O Hf Hf O O O Hf O Na Sn O O Na O Na Na O Sn O O Na Na O", "tags": "000001011011011100101010101100101100001101100101011011011110000110100100221222121111112221212121122121112212111222111122122112111222222112212211111111111111111", "positions_angstrom": [[2.89, 8.423, 6.057], [7.888, 6.806, 6.405], [8.286, 2.009, 7.383], [9.665, 8.575, 5.909], [4.387, 8.602, 5.481], [8.119, 1.713, 13.56], [6.776, 9.222, 8.938], [4.161, 3.461, 10.031], [0.076, 1.807, 15.793], [8.072, 8.752, 8.074], [0.401, 8.327, 11.14], [2.047, 3.84, 11.425], [1.938, 3.24, 7.124], [7.209, 0.067, 9.723], [3.716, 2.863, 14.947], [9.392, 5.739, 10.143], [1.843, 8.073, 8.598], [3.144, 2.26, 6.644], [8.393, 7.283, 12.352], [1.388, 6.0, 6.599], [5.995, 2.019, 10.87], [4.971, 0.527, 5.892], [1.257, 8.089, 12.544], [1.742, 9.541, 5.7], [9.849, 4.242, 10.481], [8.966, 5.626, 8.593], [8.205, 6.144, 11.188], [4.303, 3.355, 16.329], [0.643, 9.047, 8.057], [0.4, 2.81, 6.82], [0.599, 0.938, 10.289], [2.182, 4.626, 6.361], [0.21, 9.364, 14.761], [6.723, 2.252, 14.183], [7.006, 9.18, 5.646], [5.868, 2.868, 6.336], [1.496, 6.551, 8.13], [10.315, 5.756, 6.301], [1.344, 8.382, 14.178], [6.333, 8.125, 10.022], [8.16, 8.385, 6.48], [6.691, 0.571, 11.174], [7.882, 0.859, 12.188], [10.125, 0.452, 6.429], [8.85, 5.644, 6.97], [0.127, 1.703, 11.617], [0.329, 9.528, 6.519], [2.019, 8.191, 10.171], [4.987, 1.571, 8.395], [9.089, 2.99, 13.382], [0.067, 6.834, 10.408], [9.874, 1.693, 7.401], [2.207, 1.428, 10.168], [5.592, 9.975, 11.695], [2.157, 7.042, 5.621], [6.927, 7.928, 12.636], [5.742, 8.292, 11.554], [4.892, 4.858, 16.271], [9.356, 8.449, 11.815], [5.635, 9.435, 7.811], [4.702, 1.822, 6.803], [6.578, 3.609, 8.697], [3.113, 8.473, 7.674], [9.772, 3.061, 16.47], [8.482, 0.634, 14.737], [1.97, 3.516, 8.709], [2.576, 3.036, 10.123], [10.328, 1.296, 8.886], [8.047, 4.34, 6.506], [5.474, 2.683, 9.488], [7.188, 3.207, 7.228], [5.518, 9.542, 6.198], [3.417, 2.123, 21.691], [10.416, 0.652, 23.084], [1.135, 7.462, 18.236], [6.912, 2.122, 21.695], [5.161, 4.61, 23.461], [5.167, 7.051, 23.512], [1.698, 8.427, 19.86], [5.168, 9.859, 23.457], [7.064, 1.252, 19.057], [4.417, 7.542, 11.825], [6.725, 8.044, 17.69], [3.4, 9.546, 19.255], [4.834, 7.675, 15.918], [0.041, 4.456, 19.406], [10.413, 4.65, 21.504], [10.411, 7.374, 21.698], [10.422, 9.901, 21.5], [8.334, 8.67, 19.695], [1.669, 9.856, 23.455], [5.456, 6.426, 17.329], [3.414, 4.651, 21.505], [1.748, 1.6, 17.732], [10.414, 2.125, 21.698], [6.987, 3.194, 18.666], [1.712, 5.576, 18.542], [3.414, 7.371, 21.701], [8.662, 4.61, 23.459], [5.622, 2.531, 16.968], [6.919, 7.37, 21.692], [3.424, 4.476, 19.297], [8.43, 7.232, 18.308], [4.272, 6.183, 18.838], [1.668, 1.798, 23.507], [3.417, 0.652, 23.082], [3.937, 9.471, 16.033], [8.66, 7.054, 23.519], [3.183, 3.292, 17.574], [5.494, 10.374, 15.163], [8.725, 3.464, 19.775], [3.42, 9.896, 21.5], [6.915, 5.904, 23.088], [8.663, 3.24, 21.986], [8.233, 2.713, 16.879], [1.213, 6.897, 14.879], [0.168, 3.163, 17.847], [0.236, 0.247, 17.913], [6.913, 0.654, 23.086], [8.664, 8.49, 21.983], [5.217, 3.522, 19.7], [1.662, 4.606, 23.46], [8.668, 9.863, 23.451], [7.254, 5.469, 18.026], [9.773, 10.289, 16.264], [1.664, 8.487, 21.983], [2.681, 8.531, 17.531], [5.167, 8.799, 19.943], [9.914, 4.547, 15.827], [5.162, 1.803, 23.514], [5.164, 3.242, 21.986], [5.167, 8.488, 21.985], [1.658, 7.049, 23.513], [6.915, 9.9, 21.503], [10.41, 5.902, 23.089], [6.662, 9.78, 18.932], [1.706, 3.41, 19.929], [1.665, 3.24, 21.984], [3.412, 5.902, 23.091], [9.916, 8.088, 17.211], [8.662, 1.803, 23.513], [6.916, 4.648, 21.504], [6.741, 1.148, 15.958], [9.956, 6.336, 19.218], [5.031, 3.34, 13.271], [10.453, 5.512, 14.216], [2.769, 9.123, 14.345], [2.667, 0.583, 16.389], [9.576, 0.629, 19.752], [0.427, 9.901, 10.642], [2.027, 1.415, 14.484], [2.718, 6.279, 11.302], [2.644, 0.825, 19.262], [0.082, 3.577, 12.154], [8.868, 6.647, 13.771], [4.889, 10.114, 17.854], [3.161, 9.381, 11.929], [6.715, 8.447, 14.861], [7.873, 10.263, 17.022]]}, "structure_after_r2SCAN": {"cell_angstrom": [10.5, 10.5, 29.0], "elements": "Si O O O O Si Si O O O Si O Si O O Si Si O Si Si O O O O O O O Si O O Si O O O O O O O Si O Si Si O O Si O Si O O O O Si O O O O Si O O O Si O O Si O O Si O O Si Si Si O Hf Hf O O O O O O O O Hf O Hf O O O O O Hf O Hf O Hf O O O O O Hf Hf O O Hf Hf O O O O O Hf Hf O O O O Hf Hf O O O O Hf Hf O O O O Hf Hf O O Hf Hf O Hf Hf O O O Hf O Na Sn O O Na O Na Na O Sn O O Na Na O", "tags": "000001011011011100101010101100101100001101100101011011011110000110100100221222121111112221212121122121112212111222111122122112111222222112212211111111111111111", "positions_angstrom": [[2.89, 8.423, 6.057], [7.888, 6.806, 6.405], [8.286, 2.009, 7.383], [9.665, 8.575, 5.909], [4.387, 8.602, 5.481], [8.065, 1.768, 13.518], [6.776, 9.222, 8.938], [4.156, 3.471, 10.037], [-0.007, 1.92, 15.708], [8.072, 8.752, 8.074], [0.367, 8.31, 11.112], [2.038, 3.848, 11.415], [1.938, 3.24, 7.124], [7.204, 0.068, 9.726], [3.559, 2.854, 14.871], [9.364, 5.712, 10.14], [1.843, 8.073, 8.598], [3.144, 2.26, 6.644], [8.346, 7.308, 12.283], [1.388, 6.0, 6.599], [5.969, 2.03, 10.869], [4.971, 0.527, 5.892], [1.16, 8.068, 12.561], [1.742, 9.541, 5.7], [9.782, 4.199, 10.473], [8.966, 5.626, 8.593], [8.16, 6.129, 11.165], [4.186, 3.437, 16.224], [0.643, 9.047, 8.057], [0.4, 2.81, 6.82], [0.6, 0.938, 10.286], [2.182, 4.626, 6.361], [0.176, 9.511, 14.698], [6.669, 2.33, 14.138], [7.006, 9.18, 5.646], [5.868, 2.868, 6.336], [1.496, 6.551, 8.13], [10.315, 5.756, 6.301], [1.266, 8.447, 14.158], [6.303, 8.129, 10.019], [8.16, 8.385, 6.48], [6.661, 0.582, 11.154], [7.841, 0.863, 12.187], [10.125, 0.452, 6.429], [8.85, 5.644, 6.97], [0.155, 1.691, 11.645], [0.329, 9.528, 6.519], [1.982, 8.162, 10.179], [4.987, 1.571, 8.395], [9.059, 3.015, 13.338], [0.064, 6.762, 10.47], [9.874, 1.693, 7.401], [2.213, 1.428, 10.179], [5.55, 9.999, 11.683], [2.157, 7.042, 5.621], [6.877, 7.932, 12.604], [5.695, 8.322, 11.528], [4.768, 4.932, 15.993], [9.285, 8.47, 11.696], [5.635, 9.435, 7.811], [4.702, 1.822, 6.803], [6.578, 3.609, 8.697], [3.113, 8.473, 7.674], [9.669, 3.168, 16.369], [8.394, 0.69, 14.72], [1.97, 3.516, 8.709], [2.575, 3.036, 10.114], [10.328, 1.296, 8.886], [8.047, 4.34, 6.506], [5.467, 2.694, 9.474], [7.188, 3.207, 7.228], [5.518, 9.542, 6.198], [3.299, 2.201, 21.578], [10.298, 0.731, 22.971], [1.056, 7.555, 18.102], [6.794, 2.201, 21.583], [5.043, 4.688, 23.348], [5.049, 7.13, 23.399], [1.585, 8.513, 19.729], [5.05, 9.938, 23.344], [6.949, 1.334, 18.909], [4.352, 7.59, 11.803], [6.602, 8.102, 17.546], [3.285, 9.638, 19.158], [4.826, 7.814, 15.779], [-0.062, 4.554, 19.309], [10.295, 4.729, 21.391], [10.293, 7.452, 21.586], [10.304, 9.98, 21.387], [8.209, 8.727, 19.576], [1.551, 9.935, 23.342], [5.393, 6.446, 17.14], [3.296, 4.73, 21.393], [1.639, 1.772, 17.656], [10.296, 2.204, 21.585], [6.89, 3.311, 18.602], [1.629, 5.69, 18.525], [3.296, 7.45, 21.588], [8.544, 4.688, 23.347], [5.505, 2.666, 16.876], [6.801, 7.448, 21.58], [3.321, 4.571, 19.22], [8.34, 7.335, 18.167], [4.217, 6.213, 18.629], [1.55, 1.877, 23.395], [3.299, 0.731, 22.97], [3.857, 9.612, 15.929], [8.542, 7.133, 23.406], [3.078, 3.443, 17.459], [5.441, 10.485, 15.097], [8.616, 3.546, 19.681], [3.302, 9.975, 21.388], [6.797, 5.982, 22.975], [8.545, 3.318, 21.873], [8.141, 2.785, 16.804], [1.107, 7.016, 14.967], [0.063, 3.287, 17.747], [0.159, 0.383, 17.823], [6.795, 0.733, 22.974], [8.546, 8.568, 21.871], [5.108, 3.592, 19.616], [1.544, 4.685, 23.347], [8.55, 9.941, 23.339], [7.124, 5.516, 17.897], [9.683, 10.356, 16.206], [1.546, 8.566, 21.871], [2.591, 8.64, 17.391], [5.047, 8.862, 19.828], [9.772, 4.664, 15.751], [5.044, 1.882, 23.401], [5.046, 3.321, 21.873], [5.049, 8.566, 21.872], [1.54, 7.127, 23.401], [6.797, 9.978, 21.39], [10.292, 5.981, 22.976], [6.542, 9.857, 18.839], [1.594, 3.464, 19.799], [1.547, 3.319, 21.871], [3.294, 5.98, 22.978], [9.813, 8.257, 17.117], [8.544, 1.881, 23.4], [6.798, 4.726, 21.392], [6.675, 1.27, 15.918], [9.846, 6.419, 19.033], [4.949, 3.286, 13.1], [10.436, 5.599, 14.155], [2.698, 9.198, 14.286], [2.61, 0.77, 16.275], [9.453, 0.724, 19.651], [0.457, 9.904, 10.662], [1.738, 1.332, 14.29], [2.729, 6.226, 11.19], [2.581, 0.932, 19.114], [0.075, 3.589, 12.125], [8.856, 6.735, 13.721], [4.785, 10.202, 17.756], [3.072, 9.43, 11.824], [6.755, 8.624, 14.759], [7.758, 10.314, 16.985]]}, "run_times": ["melt and quench of 2 cells with the learned potential PET-MAD, 64 runs (159 atoms): 3,221 to 5,228 s each on 4 vCPUs (AMD EPYC, Intel Xeon).", "r²SCAN relaxation, 124 runs (159 atoms): 97 to 925 s each on 16 vCPUs (AMD EPYC, Intel Xeon).", "HSE06 single point, 4 runs (159 atoms): 355 to 766 s each on 16 vCPUs (AMD EPYC, Intel Xeon)."]}